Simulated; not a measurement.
{"formula": "GeSi", "space_group": "F-43m", "property": "a dopant's or impurity's charge states, levels and formation energy", "of": {"defect": "Br on Ge's site"}, "series": ["Guests on Ge's site in GeSi (F-43m)", "Br on Ge's site in different crystals"], "results": {"r²SCAN": {"method": {"name": "r²SCAN supercell at one k-point, searched from several starting structures in PBEsol, corrected for its size, and set against HSE06's band edges, with the energies of the states that are stable or nearly so from a larger supercell of 128 atoms at four k-points", "program": "VASP 6.6.1 for the supercells and the alignment of the band edges, and our DFT code for the host's permittivities, gap in HSE06 and competing phases, with our own scripts for the search, the relaxations and the size correction", "known_error": "As it's run here, against 16 measured levels of s and p elements on a site (12 in Si or Ge), this method was 0.09 eV off on average, or 7% of the gap (34% at worst), where guessing mid-gap is 31% off. That passed our mark. It gave no value for 2 more. The tests of the method as it's run here weren't blind: the calculation, and our rules for which values count, were refined after results on those cases had been seen, though nothing was fitted to them. Formation energies were checked only for 8 interstitial 3d metals in Si, and were 0.43 eV (16%) from measured ones on average, and mostly too low.", "formation_energies": "They are VASP's, all lowered by 0.03 eV, which is our DFT code's difference from it on single points at a charge of +1, each with its own elements. That is because VASP's PAW files here are lighter."}, "values": {"host_band_gap_in_HSE06_eV": 1.09, "stable_charges": [2, 1, 0], "transition_levels": [{"charges": "+2/+1", "above_valence_band_eV": 0.15, "below_conduction_band_eV": 0.94}, {"charges": "+1/0", "above_valence_band_eV": 0.71, "below_conduction_band_eV": 0.39}], "formation_energy_with_fermi_level_at_valence_band_top_eV": {"+3": 4.29, "+2": 3.79, "+1": 3.94, "0": 4.65, "-1": 5.8, "-2": 7.01, "-3": 8.49}, "formation_energy_with_fermi_level_in_mid_gap_eV": 4.49, "growth_for_these_energies": {"favours_the_defect": "most", "chemical_potentials_from_elements_at_0_K_eV": {"Br": -1.15, "Ge": 0.0}, "in_equilibrium_with": ["the phases into which the crystal would decompose, in its place", "elemental Ge", "elemental Si", "solid SiBr₄ from the Materials Project"]}, "unpaired_electrons": {"+2": 1, "+1": 0, "0": 1}, "capture_of_a_carrier": {"check_of_the_relaxation_energy": {"method": "r²SCAN in VASP, on its own structures, corrected for each cell's size", "in_the_first_supercell_at_one_k_point_eV": 0.22, "in_128_atoms_with_four_k_points_eV": 0.19}, "charge_before": 0, "captures": "hole", "zero_phonon_line_eV": 0.71, "relaxation_energy_eV": 0.22, "mean_phonon_energy_meV": 19, "huang_rhys_factor": 11.3, "classical_barrier_to_nonradiative_capture_eV": 0.28, "emission_peak_if_radiative_eV": 0.49, "emission_width_at_300_K_eV": 0.25}}, "bader_charges": {"method": "Bader's partition of r²SCAN's density in our DFT code, on VASP's structures and spins, in units of e. They are usually much smaller than formal charges.", "by_the_cell's_charge": {"+2": {"guest": -0.53, "atom_that_it_replaces": -0.34, "nearest_neighbours": [{"element": "Si", "count": 4, "mean_charge": 0.35, "in_the_perfect_crystal": 0.34}]}, "+1": {"guest": -0.5, "atom_that_it_replaces": -0.34, "nearest_neighbours": [{"element": "Si", "count": 4, "mean_charge": 0.33, "in_the_perfect_crystal": 0.34}]}, "0": {"guest": -0.53, "atom_that_it_replaces": -0.34, "nearest_neighbours": [{"element": "Si", "count": 4, "mean_charge": 0.34, "in_the_perfect_crystal": 0.34}]}}}, "second_code": {"method": "Our DFT code repeated the stable states in r²SCAN as single points on VASP's structures and spins, with its own PAW files and its own energies of the elements. It then searched each for a lower electronic state, with the spin free and the atoms held. The structures, the band edges, any change in a larger supercell and any hydrogen-like estimate are taken from the first calculation, so those aren't checked.", "levels_above_valence_band": {"(+2/+1)": {"VASP_eV": 0.15, "dft_eV": 0.17, "difference_as_percent_of_the_gap": 1.6}, "(+1/0)": {"VASP_eV": 0.71, "dft_eV": 0.72, "difference_as_percent_of_the_gap": 1.0}}, "formation_energy_from_the_elements_in_mid_gap": {"VASP_eV": 3.37, "dft_eV": 3.34, "difference_as_percent": -0.9}, "search_by_charge": {"+2": "It found no state more than 0.05 eV lower.", "+1": "It found no state more than 0.05 eV lower.", "0": "It found no state more than 0.05 eV lower."}}, "g0w0": {"method": "Our DFT code ran G₀W₀ from r²SCAN, without spin–orbit coupling, on the host's own cell, with a k-mesh of 4×4×4, and on the defect's closed shells, with the supercell's 54 sites and one k-point. A closed shell's quasiparticle gives the level with the atoms held, and our own code corrects that for the cell's size, taking its charge as a point. VASP's energy of the relaxation that follows is added where an electron leaves, and subtracted where one arrives. A level that takes several electrons at once is the mean of its steps. These levels weren't converged in the cell's size or checked against measurements, and a d or f level can depend strongly on the functional from which G₀W₀ starts.", "host's_gap_eV": 1.18, "levels": {"(+2/+1)": {"r²SCAN's_level_as_percent_of_HSE06's_gap": 14, "G₀W₀'s_level_above_its_valence_band_eV": 0.21, "as_percent_of_its_gap": 18, "steps": [{"from_charge": 1, "to_charge": 2, "G₀W₀'s_level_with_the_atoms_held_eV": 0.14, "r²SCAN's_relaxation_energy_eV": 0.08}]}, "(+1/0)": {"r²SCAN's_level_as_percent_of_HSE06's_gap": 65, "G₀W₀'s_level_above_its_valence_band_eV": 0.79, "as_percent_of_its_gap": 67, "steps": [{"from_charge": 1, "to_charge": 0, "G₀W₀'s_level_with_the_atoms_held_eV": 1.2, "r²SCAN's_relaxation_energy_eV": 0.46, "doubt": "Relaxed from its copy nearest the initial structure, the final state lies 0.33 eV higher in this supercell, so the relaxation energy is unsure by at least that difference.", "change_in_a_larger_supercell_eV": 0.05}]}}}}, "HSE06": {"method": {"name": "HSE06 supercell at one k-point, with the atoms relaxed from where r²SCAN left them after a search in PBEsol, and corrected for its size, with r²SCAN's changes of energy in a larger supercell of 128 atoms at four k-points", "program": "Our DFT code, after the semilocal runs in VASP 6.6.1, with our own scripts for the search, the relaxations and the size correction", "known_error": "As it's run here, against 18 measured levels of s and p elements on a site (13 in Si or Ge), this method was 0.08 eV off on average, or 9% of the gap (36% at worst), and mostly too high, where guessing mid-gap is 32% off. That passed our mark. The tests of the method as it's run here weren't blind: the calculation, and our rules for which values count, were refined after results on those cases had been seen, though nothing was fitted to them."}, "values": {"host_band_gap_eV": 1.09, "stable_charges": [2, 1, 0, -1], "transition_levels": [{"charges": "+2/+1", "above_valence_band_eV": 0.17, "below_conduction_band_eV": 0.92}, {"charges": "+1/0", "above_valence_band_eV": 0.73, "below_conduction_band_eV": 0.36}, {"charges": "0/-1", "above_valence_band_eV": 1.07, "below_conduction_band_eV": 0.02}], "capture_of_a_carrier": {"check_of_the_relaxation_energy": {"method": "r²SCAN in VASP, on its own structures, corrected for each cell's size", "in_the_first_supercell_at_one_k_point_eV": 0.22, "in_128_atoms_with_four_k_points_eV": 0.19}, "charge_before": 0, "captures": "hole", "zero_phonon_line_eV": 0.73, "relaxation_energy_eV": 0.21, "mean_phonon_energy_meV": 20, "huang_rhys_factor": 10.9, "classical_barrier_to_nonradiative_capture_eV": 0.31, "emission_peak_if_radiative_eV": 0.52, "emission_width_at_300_K_eV": 0.25}}}, "DD-RSH-CAM": {"method": {"name": "DD-RSH-CAM supercell at one k-point, with the atoms relaxed from where r²SCAN left them after a search in PBEsol, and corrected for its size, with r²SCAN's changes of energy in a larger supercell of 128 atoms at four k-points", "program": "Our DFT code, after the semilocal runs in VASP 6.6.1, with our own scripts for the search, the relaxations and the size correction", "known_error": "As it's run here, against 16 measured levels of s and p elements on a site (13 in Si or Ge), this method was 0.10 eV off on average, or 10% of the gap (42% at worst), and mostly too high, where guessing mid-gap is 31% off. That passed our mark. It gave no value for 2 more. The tests of the method as it's run here weren't blind: the calculation, and our rules for which values count, were refined after results on those cases had been seen, though nothing was fitted to them."}, "values": {"host_band_gap_eV": 1.01, "stable_charges": [2, 1, 0, -1], "transition_levels": [{"charges": "+2/+1", "above_valence_band_eV": 0.08, "below_conduction_band_eV": 0.92}, {"charges": "+1/0", "above_valence_band_eV": 0.69, "below_conduction_band_eV": 0.31}, {"charges": "0/-1", "above_valence_band_eV": 0.91, "below_conduction_band_eV": 0.1}], "capture_of_a_carrier": {"check_of_the_relaxation_energy": {"method": "r²SCAN in VASP, on its own structures, corrected for each cell's size", "in_the_first_supercell_at_one_k_point_eV": 0.22, "in_128_atoms_with_four_k_points_eV": 0.19}, "charge_before": 0, "captures": "hole", "zero_phonon_line_eV": 0.69, "relaxation_energy_eV": 0.21, "mean_phonon_energy_meV": 20, "huang_rhys_factor": 10.6, "classical_barrier_to_nonradiative_capture_eV": 0.28, "emission_peak_if_radiative_eV": 0.49, "emission_width_at_300_K_eV": 0.25}}}}, "agreement": "The functionals r²SCAN, HSE06 and DD-RSH-CAM agree that this defect can turn positive (a donor level), but not on whether it can also turn negative (an acceptor level): in r²SCAN it is stable at a charge of +2, +1 and 0; in HSE06 and DD-RSH-CAM at +2, +1, 0 and −1. A level counts here however deep it is, and needn't dope the crystal. Of the levels that can be compared, (+2/+1) differs most: r²SCAN, HSE06 and DD-RSH-CAM put it 14%, 16% and 8% of the way up their gaps, and differ by 8% of the gap. These results aren't independent: the hybrids start from r²SCAN's structures and spins, or from each other's, and try no other charge, and r²SCAN takes HSE06's band edges.", "formation_energy_from_the_elements_in_mid_gap": {"about": "The guest comes from its element at 0 K, and any atom that it replaces returns to its own, so no compound limits their chemical potentials. The Fermi level is in the middle of HSE06's gap, and each method has its own lowest charge there. The elements have r²SCAN's structures and magnetic orders in each method, but for weak moments and moves worth under 0.05 eV, and any change that r²SCAN found in a larger supercell is added in each. Unless it's noted otherwise, the r²SCAN and rev-vdW-DF2 values are VASP's, shifted by our DFT code's difference from it on single points in r²SCAN. The HSE06 value comes from the same code and supercells as its levels, with no dispersion forces. The rev-vdW-DF2 value comes from single points in VASP on r²SCAN's structures and spins, at each charge within 0.5 eV of the lowest in r²SCAN. HSE06's and rev-vdW-DF2's formation energies haven't been checked against measurements.", "r²SCAN": {"program": "VASP, shifted towards our DFT code", "charge": 1, "energy_eV": 3.34}, "HSE06": {"program": "our DFT code", "charge": 1, "energy_eV": 3.48, "by_charge_with_fermi_level_at_valence_band_top_eV": {"+2": 2.76, "+1": 2.93, "0": 3.67, "−1": 4.74}}, "rev-vdW-DF2": {"program": "VASP, shifted towards our DFT code", "charge": 1, "energy_eV": 3.01}, "agreement": {"on_the_sign": "they agree", "spread_eV": 0.47, "spread_as_percent_of_the_mean_size": 14}}, "explaining_quantities": {"about": "These are for the first supercell, and the charges that came out stable, except those whose energy is only an estimate. Each functional relaxes from the last one's structure, and stops once it's predicted to gain under 8 meV more (16 in r²SCAN, after its first step), so distances may be a few hundredths of an Å off its own minimum, or still the last one's. One k-point can split bonds that should be equal, by as much as 6% for a soft centre in a narrow gap, and so a splitting of that size doesn't show a real distortion. A guest's move off its site may be false too. Orbitals are Kohn–Sham ones at the supercell's one k-point, which misses the band edges, and count from that functional's own valence-band top with no correction for the cell's charge, so they aren't transition levels. The nearest atoms needn't all be bonded.", "host_band_edges_on_r²SCAN's_structure_with_the_mean_potentials_aligned": {"r²SCAN": {"valence_band_top_eV": 0.0, "conduction_band_bottom_eV": 0.78}, "HSE06": {"valence_band_top_eV": -0.21, "conduction_band_bottom_eV": 0.89}}, "host_static_permittivity_in_r²SCAN_principal_values": [13.0, 13.0, 13.0], "r²SCAN": {"moments_and_shares": "within VASP's atomic spheres", "nearest_atoms_of_the_replaced_atom_Å": {"Si": [2.4, 2.4, 2.41, 2.4]}, "by_charge": {"+2": {"no_atom_moved_in_this_functional": true, "nearest_atoms_Å": {"Si": [2.57, 2.59, 2.83, 2.84]}, "guest_off_its_site_Å": 0.16, "largest_move_of_a_host_atom_Å": 0.34, "the_cell's_moment_μB": 1, "moment_on_the_guest_μB": 0.05, "highest_filled_orbital": {"eV": -0.17, "percent_on_the_guest": 14}, "lowest_empty_orbital": {"eV": 0.38, "percent_on_the_guest": 14}}, "+1": {"no_atom_moved_in_this_functional": true, "nearest_atoms_Å": {"Si": [2.58, 2.63, 2.77, 2.77]}, "guest_off_its_site_Å": 0.08, "largest_move_of_a_host_atom_Å": 0.33, "the_cell's_moment_μB": 0, "highest_filled_orbital": {"eV": 0.22, "percent_on_the_guest": 14}, "lowest_empty_orbital": {"eV": 1.05, "percent_on_the_guest": 18}}, "0": {"nearest_atoms_Å": {"Si": [2.55, 2.57, 2.61, 3.07]}, "guest_off_its_site_Å": 0.61, "largest_move_of_a_host_atom_Å": 0.33, "the_cell's_moment_μB": 1, "moment_on_the_guest_μB": 0.07, "highest_filled_orbital": {"eV": 0.43, "percent_on_the_guest": 12}, "lowest_empty_orbital": {"eV": 1.07, "percent_on_the_guest": 11}}}}, "HSE06": {"moments_and_shares": "Hirshfeld's and Voronoi's, in our DFT code", "nearest_atoms_of_the_replaced_atom_Å": {"Si": [2.4, 2.4, 2.41, 2.4]}, "by_charge": {"+2": {"nearest_atoms_Å": {"Si": [2.57, 2.59, 2.85, 2.85]}, "guest_off_its_site_Å": 0.16, "largest_move_of_a_host_atom_Å": 0.36, "the_cell's_moment_μB": 1, "moment_on_the_guest_μB": 0.11, "highest_filled_orbital": {"eV": -0.04, "percent_on_the_guest": 10}, "lowest_empty_orbital": {"eV": 0.72, "percent_on_the_guest": 9}}, "+1": {"nearest_atoms_Å": {"Si": [2.57, 2.62, 2.77, 2.77]}, "guest_off_its_site_Å": 0.09, "largest_move_of_a_host_atom_Å": 0.33, "the_cell's_moment_μB": 0, "highest_filled_orbital": {"eV": 0.3, "percent_on_the_guest": 10}, "lowest_empty_orbital": {"eV": 1.42, "percent_on_the_guest": 9}}, "0": {"nearest_atoms_Å": {"Si": [2.55, 2.57, 2.57, 3.08]}, "guest_off_its_site_Å": 0.6, "largest_move_of_a_host_atom_Å": 0.32, "the_cell's_moment_μB": 1, "moment_on_the_guest_μB": 0.11, "highest_filled_orbital": {"eV": 0.52, "percent_on_the_guest": 8}, "lowest_empty_orbital": {"eV": 1.41, "percent_on_the_guest": 7}}, "-1": {"nearest_atoms_Å": {"Si": [2.4, 2.4, 2.98, 3.01]}, "guest_off_its_site_Å": 1.29, "largest_move_of_a_host_atom_Å": 0.6, "the_cell's_moment_μB": 0, "highest_filled_orbital": {"eV": 0.0, "percent_on_the_guest": 8}, "lowest_empty_orbital": {"eV": 0.94, "percent_on_the_guest": 6}}}}, "DD-RSH-CAM": {"moments_and_shares": "Hirshfeld's and Voronoi's, in our DFT code", "nearest_atoms_of_the_replaced_atom_Å": {"Si": [2.4, 2.4, 2.41, 2.4]}, "by_charge": {"+2": {"no_atom_moved_in_this_functional": true, "nearest_atoms_Å": {"Si": [2.57, 2.59, 2.83, 2.84]}, "guest_off_its_site_Å": 0.16, "largest_move_of_a_host_atom_Å": 0.34, "the_cell's_moment_μB": 1, "moment_on_the_guest_μB": 0.11, "highest_filled_orbital": {"eV": -0.08, "percent_on_the_guest": 10}, "lowest_empty_orbital": {"eV": 0.63, "percent_on_the_guest": 9}}, "+1": {"nearest_atoms_Å": {"Si": [2.56, 2.62, 2.76, 2.76]}, "guest_off_its_site_Å": 0.09, "largest_move_of_a_host_atom_Å": 0.32, "the_cell's_moment_μB": 0, "highest_filled_orbital": {"eV": 0.22, "percent_on_the_guest": 10}, "lowest_empty_orbital": {"eV": 1.35, "percent_on_the_guest": 9}}, "0": {"nearest_atoms_Å": {"Si": [2.55, 2.56, 2.57, 3.05]}, "guest_off_its_site_Å": 0.6, "largest_move_of_a_host_atom_Å": 0.32, "the_cell's_moment_μB": 1, "moment_on_the_guest_μB": 0.11, "highest_filled_orbital": {"eV": 0.45, "percent_on_the_guest": 8}, "lowest_empty_orbital": {"eV": 1.29, "percent_on_the_guest": 8}}, "-1": {"nearest_atoms_Å": {"Si": [2.4, 2.4, 2.99, 3.01]}, "guest_off_its_site_Å": 1.3, "largest_move_of_a_host_atom_Å": 0.6, "the_cell's_moment_μB": 0, "highest_filled_orbital": {"eV": -0.06, "percent_on_the_guest": 7}, "lowest_empty_orbital": {"eV": 0.92, "percent_on_the_guest": 6}}}}}, "structure": {"host": {"relaxed_in": "r²SCAN", "relaxed_by": "our DFT code", "cell": {"a": 5.547}, "sites": [["Ge", "4a", 0, 0, 0], ["Si", "4c", 0.25, 0.25, 0.25]], "starting_structure": "a calculated one from the Materials Project"}, "defect_in_r²SCAN": {"supercell_vectors_Å": [[-8.32, 0.0, 8.32], [0.0, 8.32, 8.32], [-8.32, 8.32, 0.0]], "the_16_nearest_atoms_from_the_guest_by_charge_Å": {"+2": [["Si", -1.53, 1.39, -1.53], ["Si", 1.55, 1.4, 1.54], ["Si", 1.59, -1.74, -1.58], ["Si", -1.58, -1.74, 1.59], ["Ge", -2.79, 2.64, 0.04], ["Ge", 0.05, 2.64, -2.8], ["Ge", -0.03, 2.64, 2.8], ["Ge", 2.81, 2.64, -0.04], ["Ge", -2.78, -0.23, -2.79], ["Ge", -2.8, -0.13, 2.8], ["Ge", 2.8, -0.23, 2.8], ["Ge", 2.8, -0.13, -2.8], ["Ge", -2.79, -2.96, -0.04], ["Ge", -0.03, -2.97, -2.8], ["Ge", 0.05, -2.97, 2.8], ["Ge", 2.81, -2.96, 0.05]], "+1": [["Si", -1.51, 1.45, -1.51], ["Si", 1.53, 1.51, 1.52], ["Si", -1.61, -1.62, 1.56], ["Si", 1.57, -1.62, -1.61], ["Ge", -0.05, 2.73, 2.78], ["Ge", -2.8, 2.72, 0.03], ["Ge", 0.02, 2.72, -2.8], ["Ge", 2.78, 2.73, -0.05], ["Ge", 2.78, -0.11, 2.78], ["Ge", -2.79, -0.13, -2.79], ["Ge", -2.82, -0.05, 2.79], ["Ge", 2.79, -0.05, -2.82], ["Ge", 0.0, -2.87, 2.78], ["Ge", 2.79, -2.87, 0.0], ["Ge", -0.03, -2.87, -2.81], ["Ge", -2.81, -2.87, -0.03]], "0": [["Si", 1.27, -1.14, -1.9], ["Si", -1.92, -1.14, 1.27], ["Si", 1.23, 1.94, 1.23], ["Si", -1.74, 1.85, -1.73], ["Ge", 2.5, -2.41, -0.32], ["Ge", -0.34, -2.4, 2.51], ["Ge", 2.5, 0.4, 2.51], ["Ge", -0.32, -2.38, -3.12], ["Ge", -3.13, -2.38, -0.31], ["Ge", 2.47, 0.43, -3.13], ["Si", 1.05, -3.72, 1.06], ["Ge", -3.15, 0.43, 2.48], ["Ge", 2.45, 3.19, -0.34], ["Ge", -0.35, 3.19, 2.46], ["Si", 3.84, -0.97, 1.07], ["Si", 1.05, -0.97, 3.85]]}}}, "notes": {"on all the methods": ["Charges from +3 to −3 were calculated, in a supercell of 54 atoms whose images lie 11.8 Å apart. There, at one mean-value k-point, away from Γ, VASP relaxed 91 defect structures with PBEsol, and then, with r²SCAN, the best at each charge that the defect held. A relaxation stops, often at its first step in the second functional, once it is predicted to gain under 4 meV more in the first or 8 meV in the second (16 after its first step), and that gain is counted. One that runs out of steps may have up to 50 meV left. The size correction (after Kumagai and Oba) uses a static permittivity of 13.0. Of the structures in PBEsol, 52 began from random distortions, at charges of +3, +2, +1, 0, −1, −2 and −3. Where PBEsol left other forms near the best there, the lowest few were relaxed in r²SCAN too. Next, nine in PBEsol began from the best structure of a nearby charge. Of the forms from PBEsol, the best with the guest on its site was also relaxed in r²SCAN, however high it lay, at −1, −2 and −3. That stage found no clearly lower state that is counted.", "That near the valence-band top, and at so high a charge, (+2/+1) may not lie in the gap at all, given the error of the correction for the cell's size. No sure result came of the search for a distortion that traps an electron at a charge of +1, so a lower state at a charge of 0 may have been missed.", "At a charge of −1 and −2 the larger supercell changed the energy by far more than is usual, so the two cells may have relaxed to different structures, and the energies and levels there are less sure.", "Only the nearest neighbours are listed, so longer bonds may be left out.", "Every value leaves out spin–orbit coupling, which in r²SCAN narrows the host's gap by 0.06 eV (7%).", "The host was relaxed with its symmetry kept. On a coarser k-mesh that both codes took, VASP's gap with the supercell's PAW files differs from our DFT code's in HSE06 by +0.009 eV (+0.9%), and in DD-RSH-CAM by +0.058 eV (+5.8%). The conduction-band bottom is set by our DFT code's gap, so depths below it from VASP's cells would change by as much against VASP's own.", "DD-RSH-CAM's share of exact exchange comes from the electronic permittivity in r²SCAN, and wasn't made self-consistent. Fitted to the screening in the random-phase approximation on r²SCAN's bands, its inverse range is 1.22 Å⁻¹.", "The search can still miss a lower structure. In 91 settled defects of a random sample, twelve further random starting structures at each charge that they held lowered the least energy at some Fermi level by over 0.1 eV in 11, in r²SCAN's first supercell. The median of those falls was 0.4 eV (17% of the gap), and the largest 1.9 eV. Counting unstable charges too, 27 of 424 states fell by over 0.1 eV. This record's values include no such further random structures.", "To scale any error here, 0.1 eV is 9.1% of this crystal's gap in HSE06. The tests and other runs of ours that the methods' notes cite mostly used earlier builds of the programs."], "on r²SCAN": ["Aligned by the mean electrostatic potential, HSE06's valence-band top lies 0.21 eV below r²SCAN's, and its conduction-band bottom 0.11 eV above r²SCAN's, whose gap is 0.78 eV with the supercell's settings. Unless it is said below, a deep level stays put while those edges move, so its depth changes by that edge's shift.", "With r²SCAN, VASP also relaxed the states that are stable or nearly so in a larger supercell, of 128 atoms whose images lie 15.7 Å apart, and corrected them likewise. That changed their energies by +0.17 eV at +2, +0.17 eV at +1, +0.21 eV at 0, +0.64 eV at −1 and +0.73 eV at −2. In that cell they and the perfect crystal were last relaxed with four k-points in place of one, which by itself changed their energies by up to 0.38 eV. One more state was run in that cell, but at a charge of 0 in a form that isn't r²SCAN's stable one, not every run there finished and came to rest, so its energy is less sure. The results include those changes, while the structures and the relaxation that follows a capture are the first cell's. Any other charge takes the change of the nearest one that was repeated. Counting from the valence-band top, the first cell alone gave (+2/+1) at 0.15 eV; (+1/0) at 0.66 eV; (0/−1) at 0.72 eV. A still larger cell might move the formation energy by up to as much again, either way.", "No negative state was found to be stable in the gap (though the crossing (0/−1) lies only 0.05 eV inside the conduction band).", "At a charge of +2, with one unpaired electron and 66% of the atoms' spin on two Si and one Br, it has 4 Si at 2.57 to 2.84 Å, where Ge had 4 Si at 2.40 Å. At a charge of +1, it has 4 Si at 2.58 to 2.77 Å, where Ge had 4 Si at 2.40 Å. At a charge of 0, with one unpaired electron and 50% of the atoms' spin on one Si, it has 4 Si at 2.55 to 3.07 Å, where Ge had 4 Si at 2.40 Å, and lies 0.6 Å off the site.", "At a charge of −1 it or the atoms near it can rearrange, but the best such structure that was found misses being stable by 0.05 eV where it comes nearest: it has 2 Si at 2.41 Å, where Ge had 4 Si at 2.40 Å (of which 2 Si are now 2.99 to 3.05 Å away), and lies 1.3 Å off the site.", "These energies put the crystal 14 meV per atom above its competing phases of other formulas, which is within the functional's error, so it is taken as level with them, which narrows the chemical potentials' range or fixes them.", "At a charge of 0 the defect can capture a hole from the valence-band top, which frees 0.71 eV. The atoms then move, by 5.9 amu^½ Å in mass-weighted distance, and give 0.22 eV to phonons, so the emission peaks at 0.49 eV. By the forces that set off that motion, the phonons' mean energy is 19 meV, and so the Huang–Rhys factor is 11. That makes the band 0.15 eV wide at half its height in the cold, and 0.25 eV at 300 K. The two states' parabolas cross 0.28 eV up, which is the classical barrier to capture without light. Any error in HSE06's gap passes into these energies. Stiff modes rule the phonons' mean energy, so the Huang–Rhys factor is a lower bound. In our tests of an earlier version of this method in GaN, emission peaks were 0.15 to 0.9 eV too low, or 4 to 26% of its gap.", "Br₂ is taken as no richer than at 1000 K and 1 bar, and all else is at 0 K.", "At a charge of +3, where it isn't stable, the last carriers may be the band's own, which only so small a cell holds near the defect. The level (+2/+1) lies inside r²SCAN's own valence band, and would leave the gap if it moved with that edge to HSE06's.", "The chemical potentials rest on energies at 0 K in r²SCAN, by our DFT code, of the elements, the host and any competing phases, each relaxed within its symmetry and searched for lower magnetic states in small cells. Those phases were picked from lists of known and predicted crystals by earlier calculations and learned potentials' estimates, so one may have been missed. Unmeasured cells that seem to be only the host with a little of the guest weren't counted.", "The potentials depend on a compound that is made of molecules, and is counted as a solid at 0 K. If it's a gas in a real growth, the defect's cost could differ by an eV or more."], "on HSE06": ["Our DFT code then relaxed the perfect cell and ten of the defect's structures in HSE06, on the same lattice. The perfect cell's atoms hardly moved. The valence-band top is the perfect cell's highest level, moved by HSE06's step from its k-point to the true top, and the gap of 1.1 eV is HSE06's by our DFT code.", "At each structure's end our DFT code searched for a lower electronic state, with the net spin free. The atoms were held in that search, so it can miss a state that is lower only once they have moved. For the states that count it found none more than 0.03 eV lower.", "With r²SCAN, VASP also relaxed the states that are stable or nearly so in a larger supercell, of 128 atoms whose images lie 15.7 Å apart, and corrected them likewise. That changed their energies by +0.17 eV at +2, +0.17 eV at +1, +0.21 eV at 0, +0.64 eV at −1 and +0.73 eV at −2. In that cell they and the perfect crystal were last relaxed with four k-points in place of one, which by itself changed their energies by up to 0.38 eV. One more state was run in that cell, but at a charge of 0 in a form that isn't r²SCAN's stable one, not every run there finished and came to rest, so its energy is less sure. HSE06 wasn't run in that cell, and its energies at those charges are given the same changes. Any other charge takes the change of the nearest one that was repeated.", "As the Fermi level rises through the gap, the defect's charge goes from +2 to +1, then 0, then −1. (+2/+1) lies 0.17 eV above the valence-band top and 0.92 eV below the conduction-band bottom. (+1/0) lies 0.73 eV above the valence-band top and 0.36 eV below the conduction-band bottom. (0/−1) lies 1.07 eV above the valence-band top and 0.02 eV below the conduction-band bottom.", "Counting from the valence-band top, the study from r²SCAN's energies, in the same gap, has (+2/+1) at 0.15 eV; (+1/0) at 0.71 eV.", "At a charge of +2, with one unpaired electron and 56% of the atoms' spin on two Si and one Br, it has 4 Si at 2.57 to 2.85 Å, where Ge had 4 Si at 2.40 Å. At a charge of +1, it has 4 Si at 2.57 to 2.77 Å, where Ge had 4 Si at 2.40 Å. At a charge of 0, with one unpaired electron and 45% of the atoms' spin on one Si, it has 4 Si at 2.55 to 3.08 Å, where Ge had 4 Si at 2.40 Å, and lies 0.6 Å off the site. At a charge of −1, it has 2 Si at 2.40 Å, where Ge had 4 Si at 2.40 Å (of which 2 Si are now 2.98 to 3.01 Å away), and lies 1.3 Å off the site.", "At a charge of −3 it can rearrange, but the best such structure that was found misses being stable by 0.48 eV where it comes nearest: it has 2 Si at 2.41 to 2.65 Å, where Ge had 4 Si at 2.40 Å (of which 2 Si are now 3.02 Å away), and lies 1.5 Å off the site, and one Si atom has moved 1.1 Å away from the defect's site.", "The defect's own relaxation in HSE06 gained 0.01 eV at +3, 0.00 eV at +2, 0.00 eV at +1, 0.00 eV at 0, 0.02 eV at −1, 0.01 eV at −2 and 0.02 eV at −3.", "At a charge of 0 the defect can capture a hole from the valence-band top, which frees 0.73 eV. The atoms then move, by 5.1 amu^½ Å in mass-weighted distance, and give 0.21 eV to phonons, so the emission peaks at 0.52 eV. By the forces that set off that motion, the phonons' mean energy is 20 meV, and so the Huang–Rhys factor is 11. That makes the band 0.15 eV wide at half its height in the cold, and 0.25 eV at 300 K. The two states' parabolas cross 0.31 eV up, which is the classical barrier to capture without light. Any error in HSE06's gap passes into these energies. Stiff modes rule the phonons' mean energy, so the Huang–Rhys factor is a lower bound. This hybrid's light, as it's calculated here, wasn't checked against measurement.", "The level (0/−1) lies so near the conduction-band bottom that the charge −1 may not be stable."], "on DD-RSH-CAM": ["Our DFT code then relaxed the perfect cell and ten of the defect's structures in DD-RSH-CAM, on the same lattice. The perfect cell's atoms hardly moved. The valence-band top is the perfect cell's highest level, moved by DD-RSH-CAM's step from its k-point to the true top, and the gap of 1.0 eV is DD-RSH-CAM's by our DFT code. DD-RSH-CAM's share of exact exchange falls from 100% at short range to 8% at long range, which is the inverse of the crystal's electronic permittivity, and is half way between at 0.4 Å.", "At each structure's end our DFT code searched for a lower electronic state, with the net spin free. The atoms were held in that search, so it can miss a state that is lower only once they have moved. For the states that count it found none more than 0.03 eV lower.", "With r²SCAN, VASP also relaxed the states that are stable or nearly so in a larger supercell, of 128 atoms whose images lie 15.7 Å apart, and corrected them likewise. That changed their energies by +0.17 eV at +2, +0.17 eV at +1, +0.21 eV at 0, +0.64 eV at −1 and +0.73 eV at −2. In that cell they and the perfect crystal were last relaxed with four k-points in place of one, which by itself changed their energies by up to 0.38 eV. One more state was run in that cell, but at a charge of 0 in a form that isn't r²SCAN's stable one, not every run there finished and came to rest, so its energy is less sure. DD-RSH-CAM wasn't run in that cell, and its energies at those charges are given the same changes. Any other charge takes the change of the nearest one that was repeated.", "As the Fermi level rises through the gap, the defect's charge goes from +2 to +1, then 0, then −1. (+2/+1) lies 0.08 eV above the valence-band top and 0.92 eV below the conduction-band bottom. (+1/0) lies 0.69 eV above the valence-band top and 0.31 eV below the conduction-band bottom. (0/−1) lies 0.91 eV above the valence-band top and 0.10 eV below the conduction-band bottom.", "Counting from the valence-band top, the study from r²SCAN's energies, in HSE06's gap of 1.1 eV, has (+2/+1) at 0.15 eV; (+1/0) at 0.71 eV. That puts (+2/+1) 0.94 eV and (+1/0) 0.38 eV below HSE06's conduction-band bottom.", "At a charge of +2, with one unpaired electron and 54% of the atoms' spin on two Si and one Br, it has 4 Si at 2.57 to 2.84 Å, where Ge had 4 Si at 2.40 Å. At a charge of +1, it has 4 Si at 2.56 to 2.76 Å, where Ge had 4 Si at 2.40 Å. At a charge of 0, with one unpaired electron and 42% of the atoms' spin on one Si, it has 4 Si at 2.55 to 3.05 Å, where Ge had 4 Si at 2.40 Å, and lies 0.6 Å off the site. At a charge of −1, it has 2 Si at 2.40 Å, where Ge had 4 Si at 2.40 Å (of which 2 Si are now 2.99 to 3.01 Å away), and lies 1.3 Å off the site.", "At a charge of −3 it can rearrange, but the best such structure that was found misses being stable by 0.49 eV where it comes nearest: it has 2 Si at 2.41 to 2.64 Å, where Ge had 4 Si at 2.40 Å (of which 2 Si are now 3.01 Å away), and lies 1.5 Å off the site, and one Si atom has moved 1.1 Å away from the defect's site.", "The defect's own relaxation in DD-RSH-CAM gained 0.01 eV at +3, 0.00 eV at +2, 0.00 eV at +1, 0.00 eV at 0, 0.02 eV at −1, 0.01 eV at −2 and 0.02 eV at −3.", "At a charge of 0 the defect can capture a hole from the valence-band top, which frees 0.69 eV. The atoms then move, by 5.2 amu^½ Å in mass-weighted distance, and give 0.21 eV to phonons, so the emission peaks at 0.49 eV. By the forces that set off that motion, the phonons' mean energy is 20 meV, and so the Huang–Rhys factor is 11. That makes the band 0.15 eV wide at half its height in the cold, and 0.25 eV at 300 K. The two states' parabolas cross 0.28 eV up, which is the classical barrier to capture without light. Any error in DD-RSH-CAM's gap passes into these energies. Stiff modes rule the phonons' mean energy, so the Huang–Rhys factor is a lower bound. This hybrid's light, as it's calculated here, wasn't checked against measurement.", "The charge 0 is stable by only 0.11 eV, which is within this method's error, so it may not be stable at all. The level (0/−1) lies so near the conduction-band bottom that the charge −1 may not be stable."]}, "run_times": ["HSE06 single point, with a search for lower states, in our DFT code, 2 runs (54 atoms): 84 to 113 s each on 8 vCPUs (AMD EPYC, Intel Xeon).", "HSE06 relaxation, with a search for lower states, in our DFT code, 2 runs (54 atoms): 66 to 210 s each on 8 vCPUs (AMD EPYC).", "HSE06 band edges of the host in our DFT code (2 atoms): 5 s on 16 vCPUs (AMD EPYC).", "HSE06 relaxation, with a search for lower states, in our DFT code, 6 runs (54 atoms): 13 to 25 s each on one H200.", "HSE06 relaxation, with a search for lower states, in our DFT code, 4 runs (54 atoms): 12 to 27 s each on one H100.", "DD-RSH-CAM single point, with a search for lower states, in our DFT code, 2 runs (54 atoms): 92 to 104 s each on 8 vCPUs (AMD EPYC, Intel Xeon).", "DD-RSH-CAM relaxation, with a search for lower states, in our DFT code, 2 runs (54 atoms): 64 to 402 s each on 8 vCPUs (AMD EPYC, Intel Xeon).", "DD-RSH-CAM band edges of the host in our DFT code (2 atoms): 7 s on 16 vCPUs (AMD EPYC).", "DD-RSH-CAM relaxation, with a search for lower states, in our DFT code, 8 runs (54 atoms): 18 to 44 s each on one H200.", "DD-RSH-CAM relaxation, with a search for lower states, in our DFT code, 2 runs (54 atoms): 22 to 27 s each on one H100.", "HSE06 single point of a reference in our DFT code, 2 runs (2 to 4 atoms): 9 to 16 s each on 8 vCPUs (AMD EPYC).", "r²SCAN single point, with a search for lower states, in our DFT code, 4 runs (54 atoms): 35 to 74 s each on 8 vCPUs (AMD EPYC, Intel Xeon).", "r²SCAN single point of a reference in our DFT code, 2 runs (2 to 4 atoms): 4 s each on 8 vCPUs (AMD EPYC, Intel Xeon).", "G₀W₀ of the host in our DFT code (2 atoms): 7 s on 16 vCPUs (AMD EPYC).", "G₀W₀ of a doped supercell in our DFT code (54 atoms): 53 s on 16 vCPUs (AMD EPYC)."]}